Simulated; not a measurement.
{"material": "amorphous P₀.₇Mg₀.₃O₂.₀₅ on Si", "family": "amorphous insulators on silicon, germanium and other cubic channels", "design": {"channel": "Si", "host": "P", "guest": "Mg", "share": 0.3, "nitrogen": 0}, "what": "one periodic stack of amorphous P₀.₇Mg₀.₃O₂.₀₅ and Si(001), with two interfaces", "formula": "Mg12O98P28Si88", "method": "A stack is periodic, with two abrupt interfaces on Si(001), and has no native oxide, interlayer, hydrogen or fixed charge. The insulator has just enough extra anions to take the electrons of the faces' cut bonds. The insulator was melted and quenched between the faces by the learned potential PET-MAD, with every mass set to 25 u, under restraints that keep the channel whole, its back bonds free of anions, the anions apart and the film unpolarised. Then r²SCAN relaxed it for up to about eight steps at one k-point, with the channel's inner planes held, and lined up the two sides by the potentials at their atoms. The insulator's edges are medians over 6 cells of the glass alone, which PET-MAD quenched and r²SCAN relaxed. They are from PBE0 with 1/ε∞ of exact exchange, in one snapshot of PET-MAD's zero-point and 300 K vibrations. The channel's edges are HSE06's at r²SCAN's lattice, with the valence edge raised as spin–orbit coupling raises r²SCAN's. The code is our DFT code, but for the channel's lattice and spin–orbit shift and the glass's ε∞, which are VASP's.", "check_against_measurements": {"summary": "This method failed its check, against internal photoemission from one group on 12 channels and photoemission from seven groups on silicon. Between channels, a change in the insulator's conduction edge over the channel's valence edge was 0.68 eV off (root mean square), where 0.5 was allowed and predicting no change gives 0.70. A change of insulator was 0.69 eV off for electrons, against 0.64, and 0.87 for holes, against 0.92. Without silica, both were about twice as far off as predicting no change. Against internal photoemission, the conduction edges of insulators other than silica lay 0.5 eV too low on silicon, on average, and 0.5 eV too high on germanium. Barriers for holes were 0.7 eV too high on average, and Al₂O₃'s and HfO₂'s on silicon 0.9 to 2.3 eV too high. Nine of the alloy channels weren't compared, SiGe among them. The channel's gap, which the barrier for electrons subtracts, is unchecked, as are the density, the permittivity and the bonds.", "properties": {}}, "caveats": ["The potential feels no long-range field, and it sets where the ions near the interface end up, and so the interface's dipole. Melting eight pairs again in r²SCAN moved their mean barriers by up to 0.7 eV, and the standard errors leave that out.", "A stack has a gap if r²SCAN gives it over 0.3 eV at its one k-point. The others are averaged in, and the mean is unsound if they are the majority.", "By our own rule, a cell is partly crystallised if its cations' strongest Bragg peak is over half a perfect crystal's. Glassy ones have 0.15 to 0.4 of it, and some lie between.", "The hybrid's gaps of these glasses can miss those of real films by about 2 eV either way. Silica's is 9.9 eV against a measured 8.9 (Afanas'ev and Stesmans, 2000)."], "this_stack": {"electron_barrier_ev": null, "hole_barrier_ev": null, "r2scan_gap_at_one_k_point_ev": 0.031}, "mean_of_all_stacks": {"electron_barrier_ev": null, "hole_barrier_ev": null, "percent_with_a_gap": 30.0}, "partly_crystallised": false, "strongest_bragg_peak_of_the_cations": 0.276, "mean_atom_of_the_channel_faces": {"bonds_to_insulator_anions": 2.125, "bonds_to_insulator_cations": 0.0, "bonds_along_the_face": 0.0, "share_with_under_four_bonds": 0.0}, "largest_force_left_ev_angstrom": 0.157, "quench_ps": 13.8, "structure_from_learned_potential": {"lattice_angstrom": [[10.88, 0.0, 0.0], [0.0, 10.88, 0.0], [0.0, 0.0, 36.661]], "sites_fractional": [["Si", 0.9529, 0.9783, 0.3751], ["Si", 0.2823, 0.2643, 0.3694], ["Si", 0.9764, 0.4878, 0.3711], ["Si", 0.2711, 0.773, 0.3738], ["Si", 0.4697, 0.9918, 0.3666], ["Si", 0.7865, 0.2645, 0.3736], ["Si", 0.4809, 0.4758, 0.3705], ["Si", 0.7614, 0.7583, 0.3708], ["Si", 0.1231, 0.372, 0.3372], ["Si", 0.3719, 0.128, 0.3279], ["Si", 0.1162, 0.8761, 0.3395], ["Si", 0.3728, 0.625, 0.3358], ["Si", 0.6291, 0.3664, 0.3369], ["Si", 0.8747, 0.1229, 0.3328], ["Si", 0.6231, 0.8774, 0.3358], ["Si", 0.8687, 0.6207, 0.3323], ["Si", 0.0038, 0.2482, 0.2974], ["Si", 0.2392, 0.9954, 0.2972], ["Si", 0.9998, 0.7501, 0.2983], ["Si", 0.2473, 0.4988, 0.2985], ["Si", 0.5059, 0.2519, 0.2959], ["Si", 0.7462, 0.9998, 0.2969], ["Si", 0.4994, 0.7493, 0.298], ["Si", 0.7439, 0.4954, 0.2969], ["Si", 0.125, 0.125, 0.2597], ["Si", 0.375, 0.375, 0.2597], ["Si", 0.125, 0.625, 0.2597], ["Si", 0.375, 0.875, 0.2597], ["Si", 0.625, 0.125, 0.2597], ["Si", 0.875, 0.375, 0.2597], ["Si", 0.625, 0.625, 0.2597], ["Si", 0.875, 0.875, 0.2597], ["Si", 0.0, 0.0, 0.2226], ["Si", 0.25, 0.25, 0.2226], ["Si", 0.0, 0.5, 0.2226], ["Si", 0.25, 0.75, 0.2226], ["Si", 0.5, 0.0, 0.2226], ["Si", 0.75, 0.25, 0.2226], ["Si", 0.5, 0.5, 0.2226], ["Si", 0.75, 0.75, 0.2226], ["Si", 0.125, 0.375, 0.1855], ["Si", 0.375, 0.125, 0.1855], ["Si", 0.125, 0.875, 0.1855], ["Si", 0.375, 0.625, 0.1855], ["Si", 0.625, 0.375, 0.1855], ["Si", 0.875, 0.125, 0.1855], ["Si", 0.625, 0.875, 0.1855], ["Si", 0.875, 0.625, 0.1855], ["Si", 0.0, 0.25, 0.1484], ["Si", 0.25, 0.0, 0.1484], ["Si", 0.0, 0.75, 0.1484], ["Si", 0.25, 0.5, 0.1484], ["Si", 0.5, 0.25, 0.1484], ["Si", 0.75, 0.0, 0.1484], ["Si", 0.5, 0.75, 0.1484], ["Si", 0.75, 0.5, 0.1484], ["Si", 0.125, 0.125, 0.1113], ["Si", 0.375, 0.375, 0.1113], ["Si", 0.125, 0.625, 0.1113], ["Si", 0.375, 0.875, 0.1113], ["Si", 0.625, 0.125, 0.1113], ["Si", 0.875, 0.375, 0.1113], ["Si", 0.625, 0.625, 0.1113], ["Si", 0.875, 0.875, 0.1113], ["Si", 0.9966, 0.0017, 0.0738], ["Si", 0.2509, 0.2531, 0.0738], ["Si", 0.9953, 0.503, 0.0738], ["Si", 0.2545, 0.7485, 0.0728], ["Si", 0.4976, 0.9996, 0.0738], ["Si", 0.7533, 0.2512, 0.0752], ["Si", 0.5007, 0.498, 0.0741], ["Si", 0.7507, 0.7514, 0.0737], ["Si", 0.1233, 0.3791, 0.0377], ["Si", 0.3784, 0.13, 0.0363], ["Si", 0.1277, 0.8797, 0.0373], ["Si", 0.3792, 0.6187, 0.035], ["Si", 0.6403, 0.3843, 0.0385], ["Si", 0.8641, 0.1214, 0.0371], ["Si", 0.6206, 0.8724, 0.0371], ["Si", 0.8668, 0.6221, 0.0353], ["Si", 0.019, 0.2268, 0.0042], ["Si", 0.2311, 0.0261, 0.0003], ["Si", 0.0148, 0.7365, 0.0028], ["Si", 0.2183, 0.5273, 0.999], ["Si", 0.5275, 0.2452, 0.0041], ["Si", 0.7052, 0.0161, 0.9949], ["Si", 0.5271, 0.7196, 0.9977], ["Si", 0.7341, 0.5076, 0.9893], ["P", 0.1375, 0.421, 0.7957], ["P", 0.8614, 0.1253, 0.4405], ["O", 0.7873, 0.8427, 0.9223], ["P", 0.8954, 0.8972, 0.944], ["P", 0.1222, 0.7577, 0.5225], ["O", 0.4501, 0.754, 0.9634], ["O", 0.2717, 0.4952, 0.7941], ["O", 0.1449, 0.6258, 0.6274], ["O", 0.1462, 0.0684, 0.7983], ["O", 0.4148, 0.6749, 0.8586], ["O", 0.1191, 0.6374, 0.9916], ["O", 0.2934, 0.5357, 0.5824], ["O", 0.632, 0.1482, 0.9889], ["O", 0.294, 0.1736, 0.84], ["O", 0.5505, 0.3826, 0.6353], ["P", 0.0543, 0.3329, 0.5693], ["P", 0.0602, 0.9945, 0.8833], ["O", 0.3018, 0.7922, 0.617], ["P", 0.5427, 0.6593, 0.8431], ["P", 0.5565, 0.3374, 0.5959], ["P", 0.1255, 0.4991, 0.5095], ["O", 0.2334, 0.7735, 0.5523], ["O", 0.6362, 0.3294, 0.7924], ["O", 0.7636, 0.1813, 0.4101], ["O", 0.4615, 0.327, 0.9708], ["O", 0.2359, 0.4706, 0.9582], ["O", 0.6349, 0.6369, 0.8717], ["O", 0.3748, 0.5465, 0.7005], ["O", 0.2557, 0.4215, 0.6404], ["O", 0.5665, 0.1474, 0.5025], ["P", 0.3714, 0.1119, 0.4307], ["O", 0.9197, 0.2953, 0.5775], ["O", 0.8745, 0.2913, 0.802], ["O", 0.3235, 0.0017, 0.4493], ["O", 0.2797, 0.9751, 0.9609], ["O", 0.4981, 0.7264, 0.4377], ["O", 0.7873, 0.1461, 0.5428], ["P", 0.3038, 0.988, 0.9186], ["P", 0.1939, 0.4731, 0.9167], ["O", 0.1476, 0.2358, 0.5743], ["P", 0.4633, 0.2367, 0.4972], ["O", 0.26, 0.478, 0.5118], ["O", 0.0773, 0.5519, 0.7804], ["O", 0.177, 0.0482, 0.9038], ["Mg", 0.7005, 0.0291, 0.5089], ["O", 0.022, 0.8427, 0.5293], ["O", 0.2571, 0.671, 0.7465], ["O", 0.0432, 0.4522, 0.9206], ["P", 0.6325, 0.8018, 0.7768], ["O", 0.2408, 0.7374, 0.4152], ["O", 0.6335, 0.8609, 0.527], ["P", 0.9307, 0.387, 0.9385], ["O", 0.2688, 0.1744, 0.4064], ["O", 0.3778, 0.3726, 0.3822], ["O", 0.0723, 0.5088, 0.4725], ["O", 0.2509, 0.3619, 0.9001], ["P", 0.2052, 0.6224, 0.7836], ["O", 0.3302, 0.9447, 0.8254], ["O", 0.5454, 0.524, 0.4081], ["Mg", 0.1155, 0.643, 0.4405], ["O", 0.7206, 0.1761, 0.8415], ["O", 0.7074, 0.4027, 0.8459], ["O", 0.0074, 0.0957, 0.861], ["Mg", 0.2396, 0.7545, 0.8638], ["P", 0.658, 0.9312, 0.9195], ["P", 0.7855, 0.2742, 0.5564], ["O", 0.9273, 0.2239, 0.4591], ["O", 0.8783, 0.3791, 0.3832], ["O", 0.5516, 0.3017, 0.9094], ["P", 0.7519, 0.2859, 0.8191], ["O", 0.7016, 0.6915, 0.4066], ["Mg", 0.0412, 0.2141, 0.8163], ["O", 0.4212, 0.22, 0.4538], ["O", 0.348, 0.2084, 0.5183], ["O", 0.1228, 0.126, 0.9919], ["O", 0.0975, 0.3908, 0.8337], ["O", 0.5467, 0.442, 0.5686], ["O", 0.8482, 0.9801, 0.9748], ["O", 0.0337, 0.5762, 0.4], ["P", 0.2611, 0.059, 0.82], ["O", 0.705, 0.0518, 0.9062], ["O", 0.2092, 0.7186, 0.8116], ["O", 0.1272, 0.3139, 0.7711], ["P", 0.5979, 0.6341, 0.4322], ["P", 0.5768, 0.4096, 0.825], ["Mg", 0.7108, 0.2238, 0.8941], ["P", 0.1865, 0.7568, 0.6426], ["O", 0.2964, 0.9848, 0.5773], ["O", 0.5694, 0.8562, 0.8992], ["O", 0.1809, 0.748, 0.4847], ["O", 0.3737, 0.8837, 0.3773], ["O", 0.4716, 0.5137, 0.9281], ["O", 0.9725, 0.9813, 0.9196], ["O", 0.3157, 0.8606, 0.9035], ["P", 0.2044, 0.5032, 0.6116], ["O", 0.8482, 0.3307, 0.9109], ["O", 0.5278, 0.6458, 0.5276], ["O", 0.6602, 0.5769, 0.4642], ["O", 0.7673, 0.3811, 0.5315], ["O", 0.9724, 0.7944, 0.9608], ["O", 0.696, 0.2839, 0.591], ["P", 0.5164, 0.7877, 0.5276], ["O", 0.6267, 0.9413, 0.9607], ["O", 0.2535, 0.7274, 0.6799], ["O", 0.7878, 0.0315, 0.4615], ["O", 0.9808, 0.2837, 0.9637], ["Mg", 0.344, 0.8168, 0.4559], ["Mg", 0.3827, 0.251, 0.8819], ["P", 0.3188, 0.8509, 0.5774], ["O", 0.079, 0.4437, 0.5965], ["O", 0.6627, 0.4215, 0.9564], ["Mg", 0.4049, 0.5043, 0.5409], ["O", 0.499, 0.3727, 0.4997], ["O", 0.4176, 0.8356, 0.5031], ["O", 0.207, 0.5971, 0.8998], ["Mg", 0.4708, 0.701, 0.9134], ["O", 0.4828, 0.0766, 0.4048], ["O", 0.464, 0.2355, 0.5896], ["Mg", 0.3169, 0.1615, 0.5674], ["P", 0.5343, 0.3986, 0.9392], ["O", 0.7157, 0.7025, 0.7661], ["O", 0.8718, 0.4843, 0.9649], ["O", 0.5499, 0.5445, 0.8133], ["Mg", 0.6392, 0.488, 0.5106], ["O", 0.9588, 0.0516, 0.4138], ["O", 0.0898, 0.8474, 0.6432], ["O", 0.565, 0.7698, 0.8157], ["O", 0.6487, 0.6325, 0.9872], ["O", 0.4532, 0.8118, 0.5694], ["Mg", 0.4147, 0.4351, 0.6624], ["O", 0.1351, 0.5369, 0.7027], ["O", 0.3958, 0.0865, 0.911], ["O", 0.0508, 0.3927, 0.5306], ["P", 0.2498, 0.6044, 0.706], ["O", 0.8625, 0.8608, 0.3834], ["O", 0.0861, 0.8703, 0.8685], ["O", 0.0862, 0.617, 0.5332], ["O", 0.471, 0.352, 0.8428]]}, "structure_after_r2scan": {"lattice_angstrom": [[10.88, 0.0, 0.0], [0.0, 10.88, 0.0], [0.0, 0.0, 36.661]], "sites_fractional": [["Si", 0.955, 0.9791, 0.3738], ["Si", 0.2842, 0.2638, 0.3691], ["Si", 0.9782, 0.4901, 0.3704], ["Si", 0.2719, 0.7727, 0.3736], ["Si", 0.4705, 0.9912, 0.3663], ["Si", 0.7888, 0.2673, 0.3727], ["Si", 0.4816, 0.4757, 0.3701], ["Si", 0.7637, 0.7601, 0.3694], ["Si", 0.1247, 0.3716, 0.3371], ["Si", 0.3733, 0.128, 0.3274], ["Si", 0.1176, 0.8768, 0.339], ["Si", 0.3731, 0.625, 0.3356], ["Si", 0.6299, 0.3671, 0.3366], ["Si", 0.8756, 0.1242, 0.332], ["Si", 0.624, 0.8785, 0.3352], ["Si", 0.87, 0.6223, 0.3313], ["Si", 0.0049, 0.2495, 0.2973], ["Si", 0.2402, 0.9955, 0.2971], ["Si", 0.0008, 0.7513, 0.2979], ["Si", 0.248, 0.4984, 0.2984], ["Si", 0.5067, 0.2528, 0.2958], ["Si", 0.7472, 0.0004, 0.2967], ["Si", 0.4997, 0.7494, 0.298], ["Si", 0.7449, 0.4959, 0.2967], ["Si", 0.125, 0.125, 0.2597], ["Si", 0.375, 0.375, 0.2597], ["Si", 0.125, 0.625, 0.2597], ["Si", 0.375, 0.875, 0.2597], ["Si", 0.625, 0.125, 0.2597], ["Si", 0.875, 0.375, 0.2597], ["Si", 0.625, 0.625, 0.2597], ["Si", 0.875, 0.875, 0.2597], ["Si", 0.0, 0.0, 0.2226], ["Si", 0.25, 0.25, 0.2226], ["Si", 0.0, 0.5, 0.2226], ["Si", 0.25, 0.75, 0.2226], ["Si", 0.5, 0.0, 0.2226], ["Si", 0.75, 0.25, 0.2226], ["Si", 0.5, 0.5, 0.2226], ["Si", 0.75, 0.75, 0.2226], ["Si", 0.125, 0.375, 0.1855], ["Si", 0.375, 0.125, 0.1855], ["Si", 0.125, 0.875, 0.1855], ["Si", 0.375, 0.625, 0.1855], ["Si", 0.625, 0.375, 0.1855], ["Si", 0.875, 0.125, 0.1855], ["Si", 0.625, 0.875, 0.1855], ["Si", 0.875, 0.625, 0.1855], ["Si", 0.0, 0.25, 0.1484], ["Si", 0.25, 0.0, 0.1484], ["Si", 0.0, 0.75, 0.1484], ["Si", 0.25, 0.5, 0.1484], ["Si", 0.5, 0.25, 0.1484], ["Si", 0.75, 0.0, 0.1484], ["Si", 0.5, 0.75, 0.1484], ["Si", 0.75, 0.5, 0.1484], ["Si", 0.125, 0.125, 0.1113], ["Si", 0.375, 0.375, 0.1113], ["Si", 0.125, 0.625, 0.1113], ["Si", 0.375, 0.875, 0.1113], ["Si", 0.625, 0.125, 0.1113], ["Si", 0.875, 0.375, 0.1113], ["Si", 0.625, 0.625, 0.1113], ["Si", 0.875, 0.875, 0.1113], ["Si", 0.9978, 0.9998, 0.0736], ["Si", 0.2531, 0.2499, 0.074], ["Si", 0.9941, 0.5035, 0.0746], ["Si", 0.2545, 0.7485, 0.0728], ["Si", 0.4984, 0.9982, 0.0737], ["Si", 0.7541, 0.2501, 0.0753], ["Si", 0.502, 0.4975, 0.0743], ["Si", 0.7504, 0.7509, 0.0737], ["Si", 0.1211, 0.3767, 0.04], ["Si", 0.3789, 0.1263, 0.0354], ["Si", 0.128, 0.8785, 0.0362], ["Si", 0.3795, 0.618, 0.0354], ["Si", 0.6406, 0.3828, 0.0389], ["Si", 0.8649, 0.1201, 0.0371], ["Si", 0.6207, 0.8705, 0.0369], ["Si", 0.8675, 0.6224, 0.0356], ["Si", 0.0174, 0.2298, 0.005], ["Si", 0.2271, 0.0279, 0.9993], ["Si", 0.018, 0.7309, 0.0027], ["Si", 0.2179, 0.5208, 0.0023], ["Si", 0.5328, 0.2395, 0.0048], ["Si", 0.713, 0.0131, 0.9958], ["Si", 0.525, 0.7203, 0.9972], ["Si", 0.7353, 0.5113, 0.9905], ["P", 0.118, 0.4143, 0.7923], ["P", 0.8637, 0.1249, 0.4391], ["O", 0.7886, 0.8396, 0.9216], ["P", 0.8978, 0.8899, 0.9436], ["P", 0.1317, 0.754, 0.5237], ["O", 0.4405, 0.7548, 0.9641], ["O", 0.2574, 0.4789, 0.7903], ["O", 0.1622, 0.6135, 0.6216], ["O", 0.1522, 0.0973, 0.806], ["O", 0.4126, 0.6957, 0.857], ["O", 0.1216, 0.6306, 0.9913], ["O", 0.2951, 0.5064, 0.5754], ["O", 0.6379, 0.1453, 0.9885], ["O", 0.3468, 0.1794, 0.8362], ["O", 0.5642, 0.3718, 0.6326], ["P", 0.0653, 0.3214, 0.5669], ["P", 0.0536, 0.9962, 0.8804], ["O", 0.3194, 0.7813, 0.6159], ["P", 0.5449, 0.6764, 0.8456], ["P", 0.5663, 0.3242, 0.5935], ["P", 0.1296, 0.4998, 0.5071], ["O", 0.2492, 0.7614, 0.5517], ["O", 0.612, 0.3412, 0.7956], ["O", 0.7662, 0.183, 0.409], ["O", 0.4667, 0.3215, 0.9719], ["O", 0.2362, 0.4469, 0.9636], ["O", 0.6287, 0.6351, 0.8742], ["O", 0.3774, 0.5079, 0.7035], ["O", 0.2742, 0.4131, 0.6374], ["O", 0.5694, 0.1435, 0.4994], ["P", 0.3716, 0.1098, 0.4302], ["O", 0.9303, 0.2834, 0.5734], ["O", 0.8494, 0.2872, 0.8014], ["O", 0.3251, 0.9999, 0.4493], ["O", 0.2621, 0.9794, 0.958], ["O", 0.5029, 0.728, 0.4358], ["O", 0.7936, 0.1395, 0.5386], ["P", 0.2959, 0.9957, 0.9167], ["P", 0.2023, 0.4666, 0.922], ["O", 0.1576, 0.223, 0.571], ["P", 0.4708, 0.2379, 0.4951], ["O", 0.265, 0.4855, 0.5034], ["O", 0.0674, 0.551, 0.7783], ["O", 0.1743, 0.0573, 0.8975], ["Mg", 0.7034, 0.0232, 0.5061], ["O", 0.0366, 0.8412, 0.5336], ["O", 0.2534, 0.6522, 0.7424], ["O", 0.0496, 0.4573, 0.9233], ["P", 0.7116, 0.8463, 0.8045], ["O", 0.2422, 0.7371, 0.415], ["O", 0.6426, 0.852, 0.5234], ["P", 0.9325, 0.394, 0.9396], ["O", 0.2695, 0.1714, 0.4055], ["O", 0.379, 0.3724, 0.3819], ["O", 0.0602, 0.5136, 0.4725], ["O", 0.2489, 0.3562, 0.9023], ["P", 0.201, 0.6104, 0.7801], ["O", 0.3249, 0.9495, 0.8232], ["O", 0.5479, 0.5244, 0.4072], ["Mg", 0.114, 0.6455, 0.4406], ["O", 0.6974, 0.1908, 0.8451], ["O", 0.7046, 0.4201, 0.8452], ["O", 0.9837, 0.0962, 0.8619], ["Mg", 0.2563, 0.8026, 0.8508], ["P", 0.6587, 0.9292, 0.9202], ["P", 0.7946, 0.2666, 0.5531], ["O", 0.9284, 0.2229, 0.4583], ["O", 0.8791, 0.3823, 0.3824], ["O", 0.5567, 0.3035, 0.9108], ["P", 0.7306, 0.2953, 0.8208], ["O", 0.7055, 0.6912, 0.4048], ["Mg", 0.0141, 0.2147, 0.8175], ["O", 0.4187, 0.2197, 0.453], ["O", 0.3593, 0.2213, 0.5189], ["O", 0.1212, 0.1309, 0.9919], ["O", 0.0826, 0.3843, 0.8307], ["O", 0.55, 0.425, 0.5653], ["O", 0.8548, 0.9785, 0.9734], ["O", 0.0346, 0.5799, 0.3992], ["P", 0.275, 0.0754, 0.8218], ["O", 0.7084, 0.0501, 0.9074], ["O", 0.2154, 0.7104, 0.8063], ["O", 0.096, 0.3119, 0.7668], ["P", 0.6022, 0.635, 0.4306], ["P", 0.5689, 0.4352, 0.8276], ["Mg", 0.7167, 0.2239, 0.8982], ["P", 0.2071, 0.7359, 0.6411], ["O", 0.3122, 0.9735, 0.5759], ["O", 0.5655, 0.8603, 0.9001], ["O", 0.1824, 0.7488, 0.4848], ["O", 0.3742, 0.8834, 0.3767], ["O", 0.4679, 0.5104, 0.9312], ["O", 0.9849, 0.9641, 0.9189], ["O", 0.3081, 0.8683, 0.901], ["P", 0.2164, 0.486, 0.6077], ["O", 0.8528, 0.3392, 0.9108], ["O", 0.5383, 0.6357, 0.5254], ["O", 0.6671, 0.5788, 0.4622], ["O", 0.7779, 0.3755, 0.5288], ["O", 0.9692, 0.7837, 0.961], ["O", 0.7075, 0.2752, 0.5879], ["P", 0.5268, 0.777, 0.5256], ["O", 0.6329, 0.9365, 0.962], ["O", 0.2823, 0.691, 0.6756], ["O", 0.7907, 0.028, 0.4588], ["O", 0.9745, 0.2882, 0.9652], ["Mg", 0.3466, 0.8143, 0.4557], ["Mg", 0.3919, 0.2624, 0.8835], ["P", 0.335, 0.8397, 0.5763], ["O", 0.087, 0.4252, 0.5966], ["O", 0.6656, 0.4229, 0.9578], ["Mg", 0.4117, 0.4843, 0.5345], ["O", 0.5113, 0.3728, 0.4951], ["O", 0.4244, 0.8249, 0.5023], ["O", 0.2334, 0.5936, 0.9097], ["Mg", 0.4133, 0.6903, 0.9154], ["O", 0.4838, 0.075, 0.4045], ["O", 0.4782, 0.2174, 0.5891], ["Mg", 0.3284, 0.1513, 0.5661], ["P", 0.5369, 0.3981, 0.9412], ["O", 0.8178, 0.7734, 0.8159], ["O", 0.8721, 0.4927, 0.965], ["O", 0.5507, 0.5677, 0.8126], ["Mg", 0.6521, 0.4858, 0.5083], ["O", 0.9627, 0.0542, 0.4122], ["O", 0.1108, 0.825, 0.6467], ["O", 0.5823, 0.7877, 0.8196], ["O", 0.6463, 0.6344, 0.987], ["O", 0.4692, 0.8012, 0.5679], ["Mg", 0.4296, 0.4137, 0.6621], ["O", 0.1377, 0.518, 0.6974], ["O", 0.3896, 0.0934, 0.9109], ["O", 0.0685, 0.3875, 0.5291], ["P", 0.2563, 0.5758, 0.7036], ["O", 0.865, 0.8617, 0.3823], ["O", 0.0875, 0.8808, 0.8614], ["O", 0.0949, 0.613, 0.5333], ["O", 0.4633, 0.3936, 0.8489]]}, "definitions": "The barrier for holes is the channel's valence edge less the insulator's, and that for electrons is the insulator's conduction edge less the channel's. By our own rule, the glass's valence edge passes over one filled level for every 20 anions, which in oxides usually puts it 0.2 to 0.7 eV under the highest, and with nitrogen can put it further. Its conduction edge passes over up to as many empty levels that are spread over fewer than ten atoms.", "notes_on_the_results": {"why_null": "Most of this design's stacks have no gap, so charge can cross their interfaces and pin the line-up. The mean barriers are left null, as are those of each stack with no gap."}, "run_times": ["r²SCAN and HSE06 on the channel's crystal in our DFT code (8 atoms): 26 s on 16 vCPUs (Intel Xeon).", "melt, quench and vibrations of the glass with PET-MAD, 6 runs (113 atoms): 2,626 to 3,773 s each on 4 vCPUs (AMD EPYC).", "r²SCAN relaxation of the glass in our DFT code, 6 runs (113 atoms): 287 to 612 s each on 16 vCPUs (AMD EPYC, Intel Xeon).", "levels of the glass in our DFT code, once with HSE06 and twice with dielectric-dependent PBE0, 6 runs (113 atoms): 266 to 525 s each on 16 vCPUs (AMD EPYC).", "melt and quench of the insulator on the channel with PET-MAD, 10 runs (226 atoms): 773 to 1,288 s each on 16 vCPUs (AMD EPYC, Intel Xeon).", "r²SCAN relaxation of the stack in our DFT code, 10 runs (226 atoms): 145 to 548 s each on 16 vCPUs (AMD EPYC, Intel Xeon)."]}